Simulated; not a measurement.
{"formula": "NaClO3", "space_group": "P2_13", "property": "relaxed structure and ground state", "method": {"name": "vdW-DF3-opt2", "program": "VASP 6.6.1", "in_general": "The crystal is relaxed with density functional theory in VASP, a plane-wave PAW code, using vdW-DF3-opt2, a nonlocal van der Waals functional, with spin. DFT starts from a learned potential's guess (PET-MAD or PET-OMat) where that lies near the starting structure, and from the starting structure too where the guess goes far. A few collinear magnetic orders are tried wherever a moment survives, and the relaxation keeps the starting symmetry unless such an order lowers it. All this is at 0 K, for perfectly ordered crystals, without zero-point energy, spin–orbit coupling or a Hubbard U. VASP gives the energies, forces and stresses, and our own optimiser moves the atoms and the cell, with the stress corrected for the finite cutoff."}, "values": {"volume_Å3_per_atom": 13.95, "density_g_per_cm3": 2.53, "formation_energy_eV_per_atom": -0.796, "band_gap_eV": 5.5, "least_direct_gap_eV": 5.5, "magnetic_order": "none"}, "structure": {"cell": {"a": 6.534}, "sites": [["Na", "4a", 0.0695, 0.0695, 0.0695], ["Cl", "4a", 0.4146, 0.4146, 0.4146], ["O", "12b", 0.0027, 0.2014, 0.4054]], "relaxed_in": "vdW-DF3-opt2", "starting_structure": "a measured one from the Crystallography Open Database", "before_relaxation": {"space_group": "P2_13", "cell": {"a": 6.57}, "sites": [["Na", "4a", 0.064, 0.064, 0.064], ["Cl", "4a", 0.417, 0.417, 0.417], ["O", "12b", 0, 0.197, 0.408]]}}, "measured": ["Measured at an unlisted temperature: a = 6.570 Å (Zeitschrift für Kristallographie 71, 517, 1929; COD 1010216). Cells that old were often given in kX units, and so may be 0.2% too short. The relaxed volume is 1.6% smaller. In the measured cell, the relaxed fractional coordinates put every atom within 0.07 Å of its measured place."], "notes_on_the_results": {"notes": ["Relaxed NaClO₃: space group P2_13, 20 atoms in the primitive cell, 13.95 Å³ per atom, 2.53 g/cm³", "Neighbours: Na has 6 O (3 at 2.40 and 3 at 2.46 Å) [NaO₆ octahedron, angles 84 to 105°]. Cl has 3 O at 1.51 Å. O has 1 Cl at 1.51 Å and 2 Na at 2.40 and 2.46 Å.", "Formation energy: −0.796 eV per atom, from bcc Na (space group Im-3m), Cl₂ molecules and O₂ molecules.", "Magnetism: no moments survive from a start with parallel spins.", "Band gap (vdW-DF3-opt2): 5.50 eV, direct, at a point near k = (0.4, 0, 0). Here k is in the reciprocal axes of the conventional cell."]}, "run_times": {"this_calculation": ["VASP, vdW-DF3-opt2 single point, 2 runs (20 atoms): 32 s (3×3×3 k-mesh, spin-polarised, light settings) and 39 s (5×5×5 k-mesh) on 32 vCPUs (AMD EPYC).", "The learned potential PET-OMat, finite-difference Hessian to precondition DFT's relaxation (20 atoms): 12 s on 4 vCPUs (Intel Xeon).", "VASP, vdW-DF3-opt2 relaxation (20 atoms, 3×3×3 k-mesh, 3 steps): 50 s on 32 vCPUs (AMD EPYC).", "VASP, vdW-DF3-opt2 single point with band energies (20 atoms, 32 k-points, bands at 52 k-points): 95 s on 32 vCPUs (AMD EPYC).", "Together these used 1.9 vCPU-hours."]}}